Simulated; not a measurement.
{"formula": "Ni4Pt3", "space_group": "Immm", "property": "electric field gradients and quadrupole couplings", "method": {"name": "r²SCAN", "program": "our DFT code", "known_error": "These runs use our DFT code's usual PAW data, as the ground state did."}, "notes": ["The gradients are for atoms at rest. Vzz is the tensor's principal value of largest size. A coupling is the size of eQVzz/h, for the isotope's tabulated quadrupole moment Q (Stone, IAEA, INDC(NDS)-0833, 2021). A site's number counts its element's sites in the structure's order.", "Spin–orbit coupling is left out, which can move the gradients at and beside Pt. In our tests it moved some heavy elements' by next to nothing, and Bi's in Bi₂Se₃ by over half.", "The gradients are those of the magnetic state, whose order, uneven filling of the orbitals or slight distortion can give a site a gradient or an asymmetry that the structure's symmetry forbids. Where it makes a site's atoms differ, the largest is given. An NQR line leaves out the hyperfine field of that order, which would split it.", "The remaining notes are on the crystal's structure and ground state.", "r²SCAN can give a metal moments that are too large, or that the real one lacks, and can choose the wrong order."], "caution": "Some of these results are doubtful; see the notes after them.", "values": {"sites": {"Ni1": {"Vzz_1e21_V_per_m2": -0.61, "asymmetry": 0.74, "isotope": "61Ni", "quadrupole_coupling_size_MHz": 2.4, "highest_NQR_line_MHz": 1.3}, "Ni2": {"Vzz_1e21_V_per_m2": 3.37, "asymmetry": 0.09, "isotope": "61Ni", "quadrupole_coupling_size_MHz": 13.2, "highest_NQR_line_MHz": 6.61}, "Pt1": {"Vzz_1e21_V_per_m2": 6.64, "asymmetry": 0.52, "Vzz_axis": "along b"}, "Pt2": {"Vzz_1e21_V_per_m2": 6.23, "asymmetry": 0.75, "Vzz_axis": "along b"}}}, "structure": {"cell": {"a": 2.695, "b": 3.571, "c": 18.591}, "sites": [["Ni", "4i", 0, 0, 0.283], ["Ni", "4i", 0, 0, 0.4267], ["Pt", "2a", 0, 0, 0], ["Pt", "4i", 0, 0, 0.1464]], "relaxed_in": "r²SCAN", "starting_structure": "a calculated one from the Alexandria database"}, "ground_state": {"method": "r²SCAN", "program": "our DFT code", "energy_above_hull_meV_per_atom": 6, "magnetic_order": "ferromagnetic"}, "notes_on_the_results": {"notes": ["By Löwdin's projections in our DFT code, Pt1's d orbitals hold 9.03 electrons, and dxy + dx²−y² − (dxz + dyz)/2 − dz² is −0.07, with z along the axis of Vzz; Pt2's d orbitals hold 9.03 electrons, and dxy + dx²−y² − (dxz + dyz)/2 − dz² is −0.07, with z along the axis of Vzz. These counts move charge from anions to cations, so they compare only between sites with like neighbours, and to about 0.03 electron. A positive imbalance makes Vzz more positive, but uneven p orbitals, which aren't counted, often outweigh it.", "The gradient at Pt1 and Pt2 is what is left of large parts that cancel.", "The gradient at Ni1 and Ni2 is less sure than the known error says. In our repeats of gradients over 0.3 × 10²¹ V/m² that passed our other checks, our DFT code's and VASP's sizes differed by over a quarter at 17 of 48 sites of Ni, against 4% of the sites of most other elements.", "At Ni1 and Ni2, a coarser mesh of k-points may change the gradient by up to a quarter, or by 0.04 × 10²¹ V/m² where it is small.", "We haven't compared a gradient at Pt1 and Pt2 with measurement, so the known error doesn't cover it."]}, "run_times": {"this_property": ["Our DFT code, r²SCAN single point with electric field gradients (7 atoms, 4,320 k-points, spin-polarised): 2.7 min on 16 vCPUs (Intel Xeon).", "Our DFT code, r²SCAN single point with electric field gradients on a coarser k-mesh as a check (7 atoms, 2,352 k-points, spin-polarised): 72 s on 16 vCPUs (Intel Xeon).", "Our DFT code, r²SCAN single point (7 atoms, 1,152 k-points, spin-polarised): 41 s on 16 vCPUs (AMD EPYC).", "Together these used 73 vCPU-minutes."]}}